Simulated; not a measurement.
{"formula": "CsSbBrF3", "space_group": "P-1", "property": "orbital make-up of the electronic states", "method": {"name": "r²SCAN, with Löwdin's projections of the states", "program": "our DFT code", "known_error": "In our tests on 61 crystals, our DFT code and VASP agreed within 0.05 eV on a centre and 1 point on a share nine times in ten, but another choice of orbitals often changes a share by 10 to 60% of itself, and typically moves a centre by 0.1 eV, or by 0.3 for an early metal's d and 0.7 for a metal's p."}, "notes": ["Our DFT code projects the states on free atoms' orbitals, made orthogonal by Löwdin's method, and our own script averages over energy, so counts and shares are approximate.", "A shell's centre is the mean energy of the middle 80% of its filled states, over all its element's atoms, and its marks are the means around their 10% and 90% points. Its count includes its share of the bonds, so a formally empty shell has one too.", "What a shell has below the lowest energy that is counted, as in the 2s bands of N, O and F, is left out, so its count can be short.", "Energies are from the valence-band top, and states are counted down to −12 eV, or −17 for Cs 5p and Sb 5s. A shell may have gaps between its marks, so its centre is a mean and needn't be a level. Weight in a distant band can pull a mark far out, and the centre too.", "The shares of the highest filled and the lowest empty state are means over any states that are degenerate with them. Those within 0.3 eV can differ, since a flatter band nearby can outweigh that state.", "The rest of the states lies in shells that aren't named, such as most elements' outer s, or in no orbital, as between the atoms. Most metals' empty p shells aren't projected on, so their neighbours' counts and shares take in part of that weight.", "The empty d shell of Cs isn't projected on, so the other atoms' shares take in part of that weight.", "These states are calculated without spin–orbit coupling, which would split Br 4p, Cs 5p and Sb 5p.", "The remaining notes are on the crystal's structure and ground state.", "The gap of a halide in r²SCAN is typically 25 to 35% too narrow, by our tests."], "values": {"filled_shells": {"Cs 5p": {"electrons_per_atom": 6.0, "centre_eV": -6.38, "lower_mark_eV": -6.6, "upper_mark_eV": -5.3}, "Sb 5s": {"electrons_per_atom": 1.7, "centre_eV": -6.05, "lower_mark_eV": -8.8, "upper_mark_eV": -0.2}, "Sb 5p": {"electrons_per_atom": 1.3, "centre_eV": -3.89, "lower_mark_eV": -5.4, "upper_mark_eV": -0.6}, "Br 4p": {"electrons_per_atom": 5.6, "centre_eV": -0.81, "lower_mark_eV": -2.4, "upper_mark_eV": -0.1}, "F 2p": {"electrons_per_atom": 5.6, "centre_eV": -3.91, "lower_mark_eV": -6.1, "upper_mark_eV": -2.9}}, "shares_within_0.3_eV_of_the_valence_band_top_percent": {"Br 4p": 68, "Sb 5s": 14, "F 2p": 10, "Sb 5p": 6, "the rest": 2}, "shares_within_0.3_eV_of_the_conduction_band_bottom_percent": {"Sb 5p": 63, "F 2p": 10, "Br 4p": 7, "the rest": 20}, "shares_of_the_highest_filled_state_percent": {"Br 4p": 68, "Sb 5s": 15, "F 2p": 10, "Sb 5p": 6, "the rest": 1}, "shares_of_the_lowest_empty_state_percent": {"Sb 5p": 55, "F 2p": 10, "Br 4p": 2, "the rest": 33}}, "structure": {"cell": {"a": 4.614, "b": 8.044, "c": 9.257, "alpha": 111.65, "beta": 99.09, "gamma": 103.37}, "sites": [["Cs", "2i", 0.0094, 0.1801, 0.3453], ["Sb", "2i", 0.3217, 0.6484, 0.203], ["Br", "2i", 0.4441, 0.268, 0.0631], ["F", "2i", 0.2302, 0.2774, 0.7118], ["F", "2i", 0.3097, 0.6164, 0.4043], ["F", "2i", 0.3895, 0.9197, 0.3184]], "relaxed_in": "r²SCAN", "starting_structure": "a calculated one from the Open Quantum Materials Database"}, "ground_state": {"method": "r²SCAN", "program": "our DFT code", "energy_above_hull_meV_per_atom": 0, "magnetic_order": "none"}, "notes_on_the_results": {"notes": ["The highest energy at which Cs 5p holds most of the states is −6.17 eV, and the next band begins 0.55 eV above that."]}, "run_times": {"this_property": ["Our DFT code, r²SCAN single point with density of states (12 atoms, 72 k-points, 728-point k-mesh for the density of states): 29 s on 16 vCPUs (AMD EPYC)."]}}